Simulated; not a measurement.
{"formula": "Ba4In3Al", "space_group": "Pmm2", "property": "Bader charges", "method": {"name": "r²SCAN, with Bader's analysis of the density", "program": "our DFT code", "known_error": "In our tests on over 100 crystals, our DFT code's and VASP's mean charges of an element differed by 0.01 e in the median, and by about 0.3 e at most, in perchlorates, where our DFT code's match a calculation with all the electrons."}, "notes": ["Sites are numbered by element in the order of the structure's list, and are given only where an element's atoms differ by 0.05 e or more.", "A Bader charge is not an oxidation state: in a salt it's usually smaller, and in an alloy it also counts how the atoms share the space.", "Our own script averages the atoms' charges, and gives any maximum of the density on a bond between two like atoms of a non-metal or metalloid to those atoms.", "Electrons between the atoms, as in an electride, count as an atom's unless the density has a maximum there."], "caution": "The crystal's structure or ground state is in some doubt; see the notes after the results.", "structure": {"cell": {"a": 4.795, "b": 4.979, "c": 13.618}, "sites": [["Ba", "1a", 0, 0, 0], ["Ba", "1b", 0, 0.5, 0.2848], ["Ba", "1c", 0.5, 0, 0.4991], ["Ba", "1d", 0.5, 0.5, 0.7879], ["In", "1a", 0, 0, 0.709], ["In", "1b", 0, 0.5, 0.5773], ["In", "1c", 0.5, 0, 0.2032], ["Al", "1d", 0.5, 0.5, 0.082]], "relaxed_in": "r²SCAN", "starting_structure": "a calculated one from the Alexandria database"}, "values": {"mean_charges_e": {"Ba": 1.14, "In": -1.21, "Al": -0.94}, "charges_of_unlike_sites_e": {"In1": -1.16, "In2": -1.15, "In3": -1.32}, "mean_basin_volumes_Å3": {"Ba": 34.8, "In": 47.6, "Al": 43.2}}, "ground_state": {"method": "r²SCAN", "program": "our DFT code", "energy_above_hull_meV_per_atom": 52, "magnetic_order": "antiferromagnetic"}, "notes_on_the_results": {"notes": ["The remaining notes are on the crystal's structure and ground state.", "Only some starts reach its moments, and DFT often gives such a metal moments that the real one lacks, so this one's may not be real."]}, "run_times": {"this_property": ["Our DFT code, r²SCAN single point with Bader charges (16 atoms, 144 k-points, spin-polarised): 1.8 min on 16 vCPUs (AMD EPYC)."]}}